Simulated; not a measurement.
{"formula": "Sn2AsP", "space_group": "R-3m", "property": "orbital make-up of the electronic states", "method": {"name": "r²SCAN, with Löwdin's projections of the states", "program": "our DFT code", "known_error": "In our tests on 61 crystals, our DFT code and VASP agreed within 0.05 eV on a centre and 1 point on a share nine times in ten, but another choice of orbitals often changes a share by 10 to 60% of itself, and typically moves a centre by 0.1 eV, or by 0.3 for an early metal's d and 0.7 for a metal's p."}, "notes": ["Our DFT code projects the states on free atoms' orbitals, made orthogonal by Löwdin's method, and our own script averages over energy, so counts and shares are approximate.", "A shell's centre is the mean energy of the middle 80% of its filled states, over all its element's atoms, and its marks are the means around their 10% and 90% points. Its count includes its share of the bonds, so a formally empty shell has one too.", "Energies are from the Fermi level, and states are counted down to −17 eV. A shell may have gaps between its marks, so its centre is a mean and needn't be a level. Weight in a distant band can pull a mark far out, and the centre too.", "Densities of states are of both spins, and are converged to about 5%, except beside narrow peaks and in dips. Those at the Fermi level are averaged over about 0.1 eV, so beside a steep edge they take in its tail.", "The rest of the states lies in shells that aren't named, such as most elements' outer s, or in no orbital, as between the atoms.", "These states are calculated without spin–orbit coupling, which would split Sn 5p."], "values": {"filled_shells": {"Sn 5s": {"electrons_per_atom": 1.5, "centre_eV": -6.92, "lower_mark_eV": -11.5, "upper_mark_eV": -1.7}, "Sn 5p": {"electrons_per_atom": 2.1, "centre_eV": null, "lower_mark_eV": null, "upper_mark_eV": -1.1}, "As 4s": {"electrons_per_atom": 1.7, "centre_eV": -10.87, "lower_mark_eV": -12.8, "upper_mark_eV": -5.1}, "As 4p": {"electrons_per_atom": 3.6, "centre_eV": -3.28, "lower_mark_eV": -7.4, "upper_mark_eV": -1.0}, "P 3p": {"electrons_per_atom": 3.7, "centre_eV": -3.54, "lower_mark_eV": -7.5, "upper_mark_eV": -1.1}}, "states_at_the_fermi_level_per_eV_per_atom": 0.31, "mean_states_per_eV_per_atom_in_ranges_from_the_fermi_level": {"−1.5 to 0 eV": 0.39, "−0.3 to 0 eV": 0.29, "0 to 0.3 eV": 0.35, "0 to 1.5 eV": 0.33}, "shares_at_the_fermi_level_percent": {"Sn 5p": 31, "Sn 5s": 22, "As 4p": 21, "P 3p": 19, "As 4s": 2, "the rest": 6}, "states_at_the_fermi_level_per_eV_per_atom_of_its_element": {"Sn 5s": 0.14, "Sn 5p": 0.19, "As 4s": 0.023, "As 4p": 0.26, "P 3p": 0.24}}, "structure": {"cell": {"a": 3.994, "c": 19.597}, "sites": [["Sn", "6c", 0, 0, 0.2473], ["As", "3a", 0, 0, 0], ["P", "3b", 0, 0, 0.5]], "relaxed_in": "r²SCAN", "starting_structure": "a calculated one from the Alexandria database"}, "ground_state": {"method": "r²SCAN", "program": "our DFT code", "energy_above_hull_meV_per_atom": 47, "magnetic_order": "none"}, "notes_on_the_results": {"notes": ["Part of Sn 5p lies far down, among the s bands, which pull its lower mark down to −11.7 eV, and can pull its centre too, which comes out at −4.64 eV, so neither is given as a value.", "Within 1.5 eV of the Fermi level the density of states, per eV and atom and averaged over about 0.1 eV, is highest (0.56) at +0.50 eV. It stays above half of that from −0.23 to +1.08 eV. Within 1.5 eV of the Fermi level it is lowest (0.15) at +1.40 eV."]}, "run_times": {"this_property": ["Our DFT code, r²SCAN single point with density of states (4 atoms, 10×10×10 k-mesh, 19×19×19 k-mesh for the density of states): 13 s on 16 vCPUs (Intel Xeon)."]}}